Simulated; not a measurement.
{"material": "amorphous Mg₂Sc₂O₅ on monolayer WS₂", "family": "amorphous insulators on monolayer channels", "design": {"channel": "WS2", "host": "Mg", "guest": "Sc", "share": 0.5, "nitrogen": 0}, "what": "one periodic stack of amorphous Mg₂Sc₂O₅ and monolayer WS₂, with two interfaces", "formula": "Mg28Sc28W12H8O74S24", "method": "A stack is periodic, with one perfect trigonal prismatic sheet of 12 formula units between the two faces of a film of the insulator. The film was melted and quenched alone by the learned potential PET-MAD, with every mass set to 25 u, and four hydrogens on each face, which extra anions balance (two H₂O in an oxide). Restraints kept it within 21 Å, the anions apart, and each hydrogen on an anion near its face. That potential, with D3's dispersion, laid the sheet on the film and set the stack's height. Then r²SCAN+rVV10 relaxed its atoms for up to about eight steps at Γ, and r²SCAN at one other k-point lined up the sheet and the film's middle by the potentials at their atoms. The insulator's edges are medians over 6 cells of the glass alone, which PET-MAD quenched and r²SCAN relaxed. They are from PBE0 with 1/ε∞ of exact exchange, in one snapshot of PET-MAD's zero-point and 300 K vibrations. The sheet is cut from the 2H crystal, as r²SCAN+rVV10 relaxes that. Its edges are the free sheet's in HSE06, each moved as spin–orbit coupling moves r²SCAN's. The code is our DFT code, but for the crystal, the spin–orbit shifts and the glass's ε∞, which are VASP's.", "check_against_measurements": {"summary": "This method failed its check, against 20 barriers for holes by photoemission on MoS₂ and WS₂ of one or more layers. A change of insulator was 1.31 eV off (root mean square), where 0.5 was allowed and predicting no change gives 1.28. The values were 1.0 eV off, and the worst, one each of TiO₂ and ZnO, 2.5 eV. Three changes of channel on silica were 0.95 eV off, against 0.57. Six conduction edges by internal photoemission were from 0.4 eV too low to 1.4 eV too high. These figures are from before hydrogen was tethered to the anions in the melt. The channel's gap, which the barrier for electrons subtracts, is unchecked, as are the density, the permittivity and the bonds.", "properties": {}}, "caveats": ["The barriers rest on the dipoles of the film's faces, which the potential and the assumed amount of hydrogen set, and the standard errors leave that out. The potential feels no long-range field, and nothing keeps a film unpolarised. So a stack's barriers are for the film's middle, between faces whose own can differ by 2 eV. An insulator that is grown on a sheet may meet it quite differently, and its screening of the sheet's gap isn't included.", "A stack has a gap if r²SCAN gives it over 0.3 eV at its one k-point. The others are averaged in, and the mean is unsound if they are the majority.", "By our own rule, a cell is partly crystallised if its cations' strongest Bragg peak is over half a perfect crystal's. Glassy ones have 0.15 to 0.4 of it, and some lie between.", "The hybrid's gaps of these glasses can miss those of real films by about 2 eV either way. Silica's is 9.9 eV against a measured 8.9 (Afanas'ev and Stesmans, 2000).", "The quick quench leaves defects in some films, such as molecules of water, or silicon with under four anions."], "this_stack": {"electron_barrier_ev": 2.632, "hole_barrier_ev": 1.054, "r2scan_gap_at_one_k_point_ev": 1.945}, "mean_of_all_stacks": {"electron_barrier_ev": 2.546, "hole_barrier_ev": 1.136, "percent_with_a_gap": 100.0}, "partly_crystallised": false, "strongest_bragg_peak_of_the_cations": 0.277, "closest_pair_across_without_hydrogen": {"atoms": "S–Mg", "angstrom": 2.82}, "hydrogens_on_no_anion": 0, "oxygens_with_two_or_more_hydrogens": 0, "quench_ps": 15.0, "structure_from_learned_potential": {"lattice_angstrom": [[10.97, 0.0, 0.0], [-5.485, 9.5, 0.0], [0.0, 0.0, 23.625]], "sites_fractional": [["W", 0.1793, 0.7062, 0.0677], ["S", 0.8443, 0.3715, 0.0017], ["S", 0.8471, 0.3737, 0.1344], ["W", 0.3463, 0.0395, 0.0696], ["S", 0.0124, 0.7057, 0.0015], ["S", 0.0117, 0.7065, 0.133], ["W", 0.1796, 0.2062, 0.0687], ["S", 0.8469, 0.8733, 0.0008], ["S", 0.8432, 0.8705, 0.1319], ["W", 0.3458, 0.5397, 0.0669], ["S", 0.015, 0.2077, 0.0023], ["S", 0.0116, 0.2075, 0.1331], ["W", 0.512, 0.8724, 0.0674], ["S", 0.1783, 0.5398, 0.0014], ["S", 0.1798, 0.5392, 0.1332], ["W", 0.5126, 0.3728, 0.0689], ["S", 0.1808, 0.0399, 0.0026], ["S", 0.1784, 0.0391, 0.1349], ["W", 0.6775, 0.7051, 0.0664], ["S", 0.3458, 0.3709, 0.0022], ["S", 0.3452, 0.3747, 0.1341], ["W", 0.8455, 0.0394, 0.0671], ["S", 0.5109, 0.7063, 0.9999], ["S", 0.512, 0.7058, 0.1329], ["W", 0.6797, 0.2063, 0.0689], ["S", 0.3451, 0.8747, 0.0026], ["S", 0.3461, 0.8712, 0.1346], ["W", 0.8453, 0.5383, 0.0677], ["S", 0.5125, 0.2057, 0.0039], ["S", 0.5135, 0.2068, 0.1355], ["W", 0.0125, 0.873, 0.0675], ["S", 0.6784, 0.5375, 0.0021], ["S", 0.6799, 0.5411, 0.1339], ["W", 0.0121, 0.3737, 0.0675], ["S", 0.6786, 0.0404, 0.0016], ["S", 0.6797, 0.038, 0.1338], ["Sc", 0.834, 0.9802, 0.7105], ["O", 0.6122, 0.9986, 0.3244], ["O", 0.061, 0.8047, 0.5458], ["Mg", 0.7169, 0.1064, 0.3893], ["O", 0.474, 0.5202, 0.6324], ["Mg", 0.0236, 0.8295, 0.7649], ["O", 0.6915, 0.5481, 0.6981], ["O", 0.0551, 0.5786, 0.2476], ["Sc", 0.0589, 0.5348, 0.6169], ["Sc", 0.1058, 0.0016, 0.504], ["Sc", 0.1881, 0.6587, 0.7311], ["O", 0.1663, 0.399, 0.5776], ["O", 0.0675, 0.1825, 0.4828], ["O", 0.6585, 0.0419, 0.6585], ["Mg", 0.2848, 0.2339, 0.3561], ["Mg", 0.7689, 0.2269, 0.6121], ["O", 0.6694, 0.4738, 0.8681], ["Sc", 0.5614, 0.7968, 0.3306], ["Mg", 0.5042, 0.8088, 0.7507], ["O", 0.2135, 0.7059, 0.4648], ["O", 0.4989, 0.2128, 0.675], ["O", 0.6917, 0.6907, 0.4549], ["O", 0.1114, 0.0673, 0.3333], ["Mg", 0.7614, 0.4293, 0.5368], ["Mg", 0.1739, 0.0598, 0.2559], ["Sc", 0.0198, 0.5736, 0.4272], ["Sc", 0.1517, 0.9347, 0.3746], ["O", 0.7689, 0.8336, 0.3382], ["Sc", 0.1762, 0.246, 0.6202], ["O", 0.9877, 0.8798, 0.4322], ["O", 0.3502, 0.9581, 0.3956], ["O", 0.2803, 0.386, 0.3995], ["O", 0.0653, 0.4313, 0.4677], ["Mg", 0.2393, 0.5573, 0.5111], ["Sc", 0.1618, 0.1396, 0.7548], ["Sc", 0.8522, 0.4832, 0.8313], ["O", 0.4808, 0.1486, 0.875], ["O", 0.3357, 0.27, 0.2677], ["Sc", 0.4987, 0.5462, 0.4144], ["O", 0.4868, 0.9058, 0.5316], ["Sc", 0.2678, 0.8371, 0.5356], ["O", 0.982, 0.1565, 0.669], ["Mg", 0.4496, 0.7118, 0.8671], ["Mg", 0.0541, 0.3448, 0.8632], ["O", 0.9103, 0.4088, 0.568], ["O", 0.9109, 0.1405, 0.3776], ["Mg", 0.2789, 0.2917, 0.4755], ["O", 0.9921, 0.4393, 0.363], ["O", 0.24, 0.1186, 0.4311], ["O", 0.3507, 0.2802, 0.5672], ["Sc", 0.6847, 0.6825, 0.6409], ["O", 0.8798, 0.8563, 0.649], ["O", 0.8223, 0.1324, 0.5552], ["O", 0.1757, 0.7981, 0.7931], ["O", 0.6625, 0.5285, 0.3683], ["O", 0.4745, 0.249, 0.3603], ["Mg", 0.3108, 0.4602, 0.793], ["Mg", 0.1806, 0.6642, 0.8516], ["O", 0.7163, 0.3961, 0.2735], ["O", 0.8337, 0.3332, 0.6825], ["O", 0.6956, 0.3329, 0.7812], ["O", 0.4957, 0.7335, 0.4109], ["Sc", 0.0731, 0.8705, 0.6312], ["Sc", 0.8627, 0.9879, 0.5868], ["O", 0.1188, 0.2977, 0.7903], ["O", 0.0911, 0.0508, 0.5881], ["Mg", 0.8493, 0.5125, 0.7148], ["O", 0.7158, 0.5739, 0.5674], ["O", 0.2995, 0.4946, 0.8781], ["O", 0.3593, 0.8219, 0.8791], ["Sc", 0.4267, 0.148, 0.5876], ["O", 0.0236, 0.7111, 0.359], ["Mg", 0.3499, 0.7824, 0.4048], ["Mg", 0.3218, 0.5665, 0.6348], ["O", 0.8719, 0.905, 0.5177], ["Sc", 0.0697, 0.3261, 0.401], ["O", 0.7036, 0.9858, 0.4543], ["O", 0.6316, 0.7955, 0.8275], ["O", 0.4218, 0.5673, 0.5015], ["Sc", 0.8241, 0.7211, 0.3853], ["Mg", 0.6641, 0.3925, 0.4202], ["O", 0.9997, 0.4959, 0.7671], ["Sc", 0.6606, 0.1687, 0.729], ["O", 0.2486, 0.6661, 0.5804], ["Mg", 0.8517, 0.7145, 0.5083], ["Sc", 0.4304, 0.1358, 0.4389], ["O", 0.6489, 0.2082, 0.4393], ["O", 0.5003, 0.3761, 0.4682], ["O", 0.3536, 0.7633, 0.3209], ["O", 0.8393, 0.5379, 0.4635], ["O", 0.3222, 0.9482, 0.6227], ["O", 0.4833, 0.5676, 0.3141], ["O", 0.948, 0.9673, 0.7773], ["O", 0.8013, 0.1135, 0.7622], ["O", 0.3247, 0.6468, 0.7901], ["O", 0.9014, 0.1511, 0.8808], ["Mg", 0.3481, 0.0303, 0.7074], ["O", 0.4859, 0.4574, 0.7781], ["Mg", 0.4273, 0.9809, 0.3165], ["Mg", 0.9021, 0.4675, 0.2977], ["O", 0.1483, 0.4826, 0.6825], ["O", 0.0101, 0.4953, 0.8784], ["Sc", 0.5072, 0.4767, 0.5469], ["O", 0.9882, 0.042, 0.2394], ["O", 0.4771, 0.9861, 0.7585], ["O", 0.2412, 0.9384, 0.287], ["O", 0.273, 0.2852, 0.6952], ["Sc", 0.6744, 0.6473, 0.7783], ["O", 0.1454, 0.9711, 0.7061], ["O", 0.3266, 0.1339, 0.7881], ["Sc", 0.9892, 0.3174, 0.7268], ["O", 0.8608, 0.6503, 0.7868], ["O", 0.323, 0.0386, 0.5149], ["Sc", 0.5015, 0.8809, 0.6188], ["Mg", 0.5191, 0.3056, 0.8224], ["Mg", 0.9187, 0.023, 0.3165], ["Sc", 0.3641, 0.9694, 0.8287], ["O", 0.0325, 0.6697, 0.6708], ["Sc", 0.5607, 0.4014, 0.301], ["Mg", 0.6546, 0.097, 0.5073], ["O", 0.386, 0.7438, 0.6812], ["O", 0.6221, 0.2309, 0.5601], ["Mg", 0.8089, 0.9943, 0.8279], ["Mg", 0.173, 0.7366, 0.2942], ["Mg", 0.9943, 0.2948, 0.5288], ["O", 0.6579, 0.7775, 0.7174], ["Sc", 0.6056, 0.8031, 0.4933], ["O", 0.6392, 0.8117, 0.5872], ["Sc", 0.487, 0.3864, 0.6949], ["Mg", 0.8958, 0.018, 0.4457], ["H", 0.9286, 0.0081, 0.207], ["H", 0.3136, 0.3247, 0.2422], ["H", 0.0309, 0.5944, 0.2104], ["H", 0.3869, 0.5379, 0.3044], ["H", 0.6623, 0.4985, 0.9066], ["H", 0.8594, 0.1382, 0.9175], ["H", 0.3178, 0.4519, 0.9104], ["H", 0.5313, 0.1565, 0.9092]]}, "structure_after_r2scan": {"lattice_angstrom": [[10.97, 0.0, 0.0], [-5.485, 9.5, 0.0], [0.0, 0.0, 23.625]], "sites_fractional": [["W", 0.2067, 0.7674, 0.0652], ["S", 0.871, 0.433, 0.9998], ["S", 0.8726, 0.4342, 0.1332], ["W", 0.3734, 0.0999, 0.0665], ["S", 0.0386, 0.7661, 0.9989], ["S", 0.0399, 0.7686, 0.1313], ["W", 0.2058, 0.2669, 0.0666], ["S", 0.8719, 0.933, 0.9984], ["S", 0.8703, 0.9317, 0.1308], ["W", 0.3718, 0.6005, 0.0655], ["S", 0.0416, 0.2698, 0.9997], ["S", 0.0381, 0.2678, 0.132], ["W", 0.538, 0.933, 0.0651], ["S", 0.205, 0.6001, 0.9988], ["S", 0.2069, 0.6014, 0.1321], ["W", 0.54, 0.4333, 0.0675], ["S", 0.2072, 0.1013, 0.9997], ["S", 0.2053, 0.0986, 0.1322], ["W", 0.7049, 0.7662, 0.065], ["S", 0.374, 0.4324, 0.0011], ["S", 0.3721, 0.4347, 0.133], ["W", 0.8725, 0.1003, 0.0651], ["S", 0.5377, 0.7659, 0.9983], ["S", 0.5389, 0.7671, 0.1317], ["W", 0.7058, 0.2678, 0.067], ["S", 0.3722, 0.9348, 0.9989], ["S", 0.3731, 0.9321, 0.1323], ["W", 0.872, 0.5996, 0.0661], ["S", 0.5395, 0.2677, 0.0006], ["S", 0.5392, 0.2663, 0.134], ["W", 0.0384, 0.9336, 0.0651], ["S", 0.7048, 0.5983, 0.9998], ["S", 0.7068, 0.602, 0.1329], ["W", 0.0389, 0.4351, 0.066], ["S", 0.7048, 0.1018, 0.9996], ["S", 0.7056, 0.0988, 0.132], ["Sc", 0.829, 0.9517, 0.7138], ["O", 0.6038, 0.9953, 0.3274], ["O", 0.0494, 0.7846, 0.5467], ["Mg", 0.7227, 0.1021, 0.3892], ["O", 0.4633, 0.5084, 0.6326], ["Mg", 0.0143, 0.8051, 0.7678], ["O", 0.6772, 0.5208, 0.6976], ["O", 0.0631, 0.6211, 0.245], ["Sc", 0.0482, 0.506, 0.6182], ["Sc", 0.0982, 0.9874, 0.5083], ["Sc", 0.1761, 0.635, 0.7315], ["O", 0.1516, 0.3762, 0.5811], ["O", 0.0668, 0.16, 0.4909], ["O", 0.6378, 0.0236, 0.6572], ["Mg", 0.2795, 0.2073, 0.3535], ["Mg", 0.7597, 0.2058, 0.6127], ["O", 0.6577, 0.4548, 0.8668], ["Sc", 0.56, 0.796, 0.3327], ["Mg", 0.494, 0.7847, 0.7501], ["O", 0.2002, 0.6887, 0.4627], ["O", 0.4864, 0.1822, 0.6807], ["O", 0.6723, 0.6689, 0.4598], ["O", 0.1141, 0.0264, 0.3274], ["Mg", 0.751, 0.4109, 0.5397], ["Mg", 0.1933, 0.0622, 0.2506], ["Sc", 0.0034, 0.5541, 0.4301], ["Sc", 0.132, 0.9041, 0.3817], ["O", 0.7667, 0.8274, 0.3395], ["Sc", 0.1639, 0.2237, 0.6252], ["O", 0.9736, 0.868, 0.4356], ["O", 0.3348, 0.9411, 0.3919], ["O", 0.2711, 0.3658, 0.3903], ["O", 0.0554, 0.4059, 0.4636], ["Mg", 0.224, 0.5346, 0.5103], ["Sc", 0.1528, 0.114, 0.7598], ["Sc", 0.8426, 0.459, 0.8312], ["O", 0.4854, 0.1259, 0.8771], ["O", 0.3359, 0.2713, 0.2678], ["Sc", 0.4836, 0.5365, 0.4152], ["O", 0.4791, 0.8909, 0.531], ["Sc", 0.2556, 0.8157, 0.5362], ["O", 0.9683, 0.1301, 0.6704], ["Mg", 0.4348, 0.6837, 0.8636], ["Mg", 0.0476, 0.3202, 0.8655], ["O", 0.9029, 0.3895, 0.5665], ["O", 0.9206, 0.133, 0.3758], ["Mg", 0.2652, 0.2822, 0.4676], ["O", 0.9817, 0.4379, 0.3598], ["O", 0.2298, 0.1009, 0.4292], ["O", 0.3593, 0.262, 0.5881], ["Sc", 0.6721, 0.6599, 0.6414], ["O", 0.8701, 0.8324, 0.6505], ["O", 0.8134, 0.1119, 0.5563], ["O", 0.1673, 0.7744, 0.7944], ["O", 0.6423, 0.5097, 0.3748], ["O", 0.4733, 0.2247, 0.3537], ["Mg", 0.2957, 0.4316, 0.7874], ["Mg", 0.1683, 0.6362, 0.8515], ["O", 0.7333, 0.4459, 0.2719], ["O", 0.8256, 0.3114, 0.683], ["O", 0.6874, 0.3082, 0.783], ["O", 0.4874, 0.7247, 0.4144], ["Sc", 0.0635, 0.8469, 0.6332], ["Sc", 0.8544, 0.9699, 0.5901], ["O", 0.1028, 0.2691, 0.7925], ["O", 0.0828, 0.0292, 0.5918], ["Mg", 0.8382, 0.4896, 0.7151], ["O", 0.6987, 0.5505, 0.5687], ["O", 0.285, 0.466, 0.8766], ["O", 0.3447, 0.7923, 0.8827], ["Sc", 0.4224, 0.1219, 0.5927], ["O", 0.9854, 0.688, 0.3646], ["Mg", 0.3352, 0.7648, 0.3996], ["Mg", 0.3094, 0.5458, 0.636], ["O", 0.8551, 0.8858, 0.5198], ["Sc", 0.0675, 0.33, 0.3891], ["O", 0.7092, 0.9816, 0.4532], ["O", 0.6215, 0.768, 0.8286], ["O", 0.3799, 0.5023, 0.4962], ["Sc", 0.807, 0.7057, 0.3889], ["Mg", 0.6506, 0.3731, 0.4235], ["O", 0.9891, 0.4721, 0.7691], ["Sc", 0.6469, 0.1435, 0.7293], ["O", 0.238, 0.6442, 0.5795], ["Mg", 0.8375, 0.6953, 0.512], ["Sc", 0.4173, 0.1165, 0.4434], ["O", 0.6371, 0.1889, 0.4391], ["O", 0.4803, 0.3355, 0.471], ["O", 0.3517, 0.7312, 0.3181], ["O", 0.8247, 0.5183, 0.4667], ["O", 0.3073, 0.9193, 0.6236], ["O", 0.489, 0.5681, 0.3142], ["O", 0.9399, 0.9426, 0.7809], ["O", 0.7878, 0.0844, 0.7624], ["O", 0.314, 0.6215, 0.79], ["O", 0.8937, 0.1253, 0.8834], ["Mg", 0.3357, 0.9961, 0.7091], ["O", 0.4737, 0.4303, 0.7767], ["Mg", 0.4503, 0.0396, 0.3208], ["Mg", 0.9198, 0.5296, 0.3039], ["O", 0.1387, 0.4571, 0.6856], ["O", 0.9993, 0.4688, 0.8807], ["Sc", 0.4887, 0.4453, 0.5485], ["O", 0.0146, 0.074, 0.2399], ["O", 0.4662, 0.9597, 0.7617], ["O", 0.2999, 0.9653, 0.2623], ["O", 0.2595, 0.2664, 0.7017], ["Sc", 0.6609, 0.617, 0.7785], ["O", 0.1364, 0.9479, 0.7088], ["O", 0.3114, 0.1046, 0.7964], ["Sc", 0.9758, 0.2906, 0.7292], ["O", 0.8504, 0.6246, 0.7861], ["O", 0.3103, 0.0207, 0.5172], ["Sc", 0.4894, 0.8573, 0.6184], ["Mg", 0.5091, 0.2797, 0.8228], ["Mg", 0.9277, 0.0093, 0.3154], ["Sc", 0.3542, 0.9447, 0.8316], ["O", 0.025, 0.6454, 0.6714], ["Sc", 0.56, 0.4058, 0.3019], ["Mg", 0.6488, 0.0838, 0.5076], ["O", 0.3728, 0.723, 0.6817], ["O", 0.6148, 0.2122, 0.5611], ["Mg", 0.7972, 0.9691, 0.8294], ["Mg", 0.2456, 0.7713, 0.2661], ["Mg", 0.9871, 0.2729, 0.5283], ["O", 0.6482, 0.754, 0.7183], ["Sc", 0.6146, 0.8043, 0.495], ["O", 0.6301, 0.7946, 0.5883], ["Sc", 0.4717, 0.3603, 0.6908], ["Mg", 0.9002, 0.0127, 0.4471], ["H", 0.9805, 0.1098, 0.2108], ["H", 0.3037, 0.3287, 0.2496], ["H", 0.0136, 0.6326, 0.2139], ["H", 0.3928, 0.5406, 0.3048], ["H", 0.652, 0.4916, 0.903], ["H", 0.8449, 0.1165, 0.9183], ["H", 0.3113, 0.4235, 0.9064], ["H", 0.5594, 0.1347, 0.9014]]}, "definitions": "The barrier for holes is the channel's valence edge less the insulator's, and that for electrons is the insulator's conduction edge less the channel's. By our own rule, the glass's valence edge passes over one filled level for every 20 anions, which in oxides usually puts it 0.2 to 0.7 eV under the highest, and with nitrogen can put it further. Its conduction edge passes over up to as many empty levels that are spread over fewer than ten atoms.", "run_times": ["r²SCAN and HSE06 on the channel in our DFT code, 2 runs (3 to 12 atoms): 22 to 28 s each on 16 vCPUs (AMD EPYC, Intel Xeon).", "melt, quench and vibrations of the glass with PET-MAD, 6 runs (117 atoms): 1,901 to 2,045 s each on 4 vCPUs (AMD EPYC).", "r²SCAN relaxation of the glass in our DFT code, 6 runs (117 atoms): 92 to 457 s each on 16 vCPUs (AMD EPYC, Intel Xeon).", "levels of the glass in our DFT code, once with HSE06 and twice with dielectric-dependent PBE0, 6 runs (117 atoms): 309 to 605 s each on 16 vCPUs (AMD EPYC, Intel Xeon).", "melt and quench of the film with PET-MAD, 16 runs (138 atoms): 1,009 to 2,768 s each on 4 vCPUs (AMD EPYC, Intel Xeon).", "relaxation of the sheet on the film with PET-MAD and D3, 16 runs (174 atoms): 418 to 771 s each on 4 vCPUs (AMD EPYC).", "r²SCAN+rVV10 relaxation of the stack in our DFT code, 16 runs (174 atoms): 67 to 212 s each on 16 vCPUs (AMD EPYC, Intel Xeon)."]}